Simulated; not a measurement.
{"formula": "Sc12Ni6Ge", "space_group": "Im-3", "property": "orbital make-up of the electronic states", "method": {"name": "r²SCAN, with Löwdin's projections of the states", "program": "our DFT code", "known_error": "In our tests on 61 crystals, our DFT code and VASP agreed within 0.05 eV on a centre and 1 point on a share nine times in ten, but another choice of orbitals often changes a share by 10 to 60% of itself, and typically moves a centre by 0.1 eV, or by 0.3 for an early metal's d and 0.7 for a metal's p."}, "notes": ["Our DFT code projects the states on free atoms' orbitals, made orthogonal by Löwdin's method, and our own script averages over energy, so counts and shares are approximate.", "A shell's centre is the mean energy of the middle 80% of its filled states, over all its element's atoms, and its marks are the means around their 10% and 90% points. Its count includes its share of the bonds, so a formally empty shell has one too.", "Energies are from the Fermi level, and states are counted down to −12 eV, or −17 for Sc 3d, Ge 4s and Ge 4p. A shell may have gaps between its marks, so its centre is a mean and needn't be a level. Weight in a distant band can pull a mark far out, and the centre too.", "Densities of states are of both spins, and are converged to about 5%, except beside narrow peaks and in dips. Those at the Fermi level are averaged over about 0.1 eV, so beside a steep edge they take in its tail.", "The rest of the states lies in shells that aren't named, such as most elements' outer s, or in no orbital, as between the atoms. Most metals' empty p shells aren't projected on, so their neighbours' counts and shares take in part of that weight.", "The d shell of Sc is wide enough to take in part of the neighbours' states, so its weight in the filled states and at the Fermi level can be too high."], "caution": "The crystal's structure or ground state is in some doubt; see the notes after the results.", "structure": {"cell": {"a": 8.943}, "sites": [["Sc", "24g", 0, 0.1872, 0.297], ["Ni", "12e", 0.1324, 0, 0.5], ["Ge", "2a", 0, 0, 0]], "relaxed_in": "r²SCAN", "starting_structure": "a calculated one from the Alexandria database"}, "values": {"filled_shells": {"Sc 3d": {"electrons_per_atom": 1.9, "centre_eV": -1.5, "lower_mark_eV": -3.3, "upper_mark_eV": -0.1}, "Ni 3d": {"electrons_per_atom": 8.9, "centre_eV": -2.21, "lower_mark_eV": -3.0, "upper_mark_eV": -1.3}, "Ge 4s": {"electrons_per_atom": 1.5, "centre_eV": -8.63, "lower_mark_eV": -8.7, "upper_mark_eV": -6.2}, "Ge 4p": {"electrons_per_atom": 3.6, "centre_eV": -2.43, "lower_mark_eV": -3.7, "upper_mark_eV": -1.0}}, "states_at_the_fermi_level_per_eV_per_atom": 1.16, "mean_states_per_eV_per_atom_in_ranges_from_the_fermi_level": {"−1.5 to 0 eV": 0.81, "−0.3 to 0 eV": 1.16, "0 to 0.3 eV": 0.61, "0 to 1.5 eV": 1.01}, "shares_at_the_fermi_level_percent": {"Sc 3d": 69, "Ni 3d": 13, "Ge 4p": 1, "the rest": 17}, "states_at_the_fermi_level_per_eV_per_atom_of_its_element": {"Sc 3d": 1.27, "Ni 3d": 0.46, "Ge 4s": 0.009, "Ge 4p": 0.26}}, "ground_state": {"method": "r²SCAN", "program": "our DFT code", "energy_above_hull_meV_per_atom": 31, "magnetic_order": "ferromagnetic", "kind_of_order_is_decided_in_this_method": false}, "notes_on_the_results": {"notes": ["Within 1.5 eV of the Fermi level the density of states, per eV and atom and averaged over about 0.1 eV, is highest (1.74) at +1.00 eV. Within 1.5 eV of the Fermi level it is lowest (0.21) at +0.40 eV.", "The remaining notes are on the crystal's structure and ground state.", "DFT often gives a metal weak moments that the real one lacks, so this one's may not be real."]}, "run_times": {"this_property": ["Our DFT code, r²SCAN single point with density of states (19 atoms, 6×6×6 k-mesh, 11×11×11 k-mesh for the density of states, spin-polarised): 56 s on 16 vCPUs (AMD EPYC)."]}}